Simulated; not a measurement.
{"formula": "Ca4CuAgN2", "space_group": "Amm2", "property": "optical response and colour of a metal", "method": {"name": "r²SCAN", "program": "dft", "known_error": "In our tests on 21 metals, its reflectance near 633 nm missed the measured one by 4 percentage points in the median, but by 19 to 28 in copper, TiN and AuAl₂, and in an earlier test by 38 in VN."}, "notes": ["The spectrum is that of independent particles, without local fields or spin–orbit coupling. The free electrons' damping isn't calculated, but taken as 0.1 eV. The transitions between bands are smeared by 0.1 eV, and their lifetimes, which would smooth peaks and dips, are left out.", "A reflectance is a flat surface's at normal incidence, and the colour is that of its mirror reflection in daylight. They and ε are means over polarisations. The film is free-standing and has that mean ε, and the sunlight is AM1.5G. The sphere is far smaller than the wavelength, and a value for a range is a mean over photon energy. The dip is the lowest clear local minimum from 390 to 750 nm, and its place is only rough.", "The lowest plasmon is taken as the first energy at which ε₁ rises through zero with an ε₂ under 2, or under 5 if that zero is sharp. The strongest peak of energy loss can lie far higher. Over 8 eV ε₁ often grazes zero, so the plasmon can be many eV wide, and another zero could have counted. Its energy hasn't been tested against measurement."], "caution": "The crystal's structure or ground state is in some doubt; see the notes after the results.", "values": {"unscreened_plasma_energy_of_free_electrons_eV": 2.12, "least_unscreened_plasma_energy_over_polarisations_eV": 0.36, "polarisation_of_plasmon_and_onset": "along b", "lowest_plasmon_eV": 11.03, "interband_onset_eV": null, "reflectance_percent": {"450 nm": 46, "550 nm": 41, "633 nm": 48, "650 nm": 49}, "permittivity_at_633_nm": {"ε1": 0.47, "ε2": 11}, "dip_in_reflectance": {"wavelength_nm": 530, "reflectance_percent": 41}, "interband_ε2": {"0.5 eV": 2.0, "0.75 eV": 0.51, "1 eV": 2.4, "1.25 eV": 16, "1.5 eV": 19, "2 eV": 11, "3 eV": 5.3, "5 eV": 3.0}, "colour_CIELAB": {"L*": 71, "a*": 5, "b*": -3, "C*": 6}, "sunlight_absorbed_by_an_opaque_piece_percent": 54, "daylight_through_a_10_nm_film_percent": 40, "width_of_hyperbolic_range_eV": 0.71, "absorption_of_a_small_sphere_in_water_um2_per_um3": {"400 to 700 nm": 27, "700 to 1350 nm": 6.7}, "mean_interband_ε2_from_800_to_2500_nm": 8.0}, "structure": {"cell": {"a": 4.84, "b": 3.558, "c": 18.238}, "sites": [["Ca", "2a", 0, 0, 0], ["Ca", "2a", 0, 0, 0.1786], ["Ca", "2b", 0.5, 0, 0.3892], ["Ca", "2b", 0.5, 0, 0.5671], ["Cu", "2a", 0, 0, 0.8157], ["Ag", "2b", 0.5, 0, 0.7508], ["N", "2a", 0, 0, 0.591], ["N", "2b", 0.5, 0, 0.9763]], "relaxed_in": "r²SCAN", "starting_structure": "a calculated one from the Open Quantum Materials Database"}, "ground_state": {"method": "r²SCAN", "program": "dft", "energy_above_hull_meV_per_atom": 61, "magnetic_order": "none"}, "notes_on_the_results": {"notes": ["The free electrons' plasma energy is 2.12 eV (2.1 along a, 3.0 along b and 0.4 along c). The plasmon is given for light polarised along b, where the crystal conducts best. That polarisation's ε₁ first rises through zero at 1.10 eV, but with an ε₂ of 3.5 that is too damped to count as a plasmon. With such a loss a zero counts only if its width is under a fifth of its energy, and this one's width is 0.26 eV, which depends on the assumed damping. The lowest zero that is sharp, or has little loss, is the plasmon at 11.03 eV. By axis, the lowest plasmons are: 0.55 eV along a, none under 8 eV (a zero at 1.10 eV is too damped) along b and none under 8 eV (a zero at 3.33 eV is too damped) along c.", "Up to 8 eV, the mean ε₂ of the transitions between bands has local peaks of 21 at 1.4 eV, 6.2 at 3.5 eV and 3.7 at 5.2 eV. For light polarised along b, the ε₂ of the transitions between bands is already over 1 at 0.3 eV, the lowest energy that is looked at, so no onset is given. But it falls under 1 higher up. Counting only energies below 5 eV, it stays there longest from 0.74 eV, and that stretch ends at 0.95 eV. A clear window, in which it stays under 1 just above the plasmon, is looked for only where the plasmon lies under 5 eV.", "At 633 nm, by axis, ε is −7.4 + 11i along a, −0.44 + 6.6i along b and 9.2 + 16i along c. Depending on the polarisation, it reflects 61% along a, 37% along b and 45% along c, a contrast of 24 points.", "Between 0.5 and 5 eV, a small sphere of it in water absorbs with its most prominent peak at 4.00 eV, where its cross-section for each volume is 73 μm² per μm³ and ε is −0.74 + 2.6i for the polarisation that absorbs most. The sphere's plasmon needs ε₁ near −3.5 and a small ε₂.", "From 0.3 eV, the lowest energy that is looked at, to 1.01 eV the crystal is hyperbolic: ε₁ is negative for one polarisation and positive for another, and in both larger in size than ε₂. The loss matters least at 0.72 eV, where ε is 11 + 1.4i along a, −21 + 3.4i along b and 14 + 0.44i along c. Its upper end is set by the negative ε₁, and just beyond it ε is −2.5 + 2.7i along b.", "The remaining notes are on the crystal's structure and ground state.", "The ground state's bands, in r²SCAN, touch or overlap only slightly, and that functional can close a real gap."]}, "run_times": {"this_property": ["r²SCAN single point with independent-particle optics (8 atoms, 384 k-points, 192-point k-mesh for the optics, 110 bands, k·p interpolation between the k-points): 1.8 min on 4 vCPUs (AMD EPYC)."]}}